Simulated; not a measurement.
{"step": "NHNH* → NHN* + H*", "face": "Ir(100)", "about": "Part of a network of reactions for the thermal atomic layer deposition of Ir on itself. The slab was cut from the crystal at rev-vdW-DF2's lattice (a = 3.859 Å), and is 7.7 Å thick, with its lowest 60% of atoms held. In rev-vdW-DF2 its surface energy is 22% above that of the lowest face that was tried, (111). In rev-vdW-DF2's tests of this slab with Cl, CO and an adatom, a finer k-mesh than the energies' moved an energy of adsorption by up to 0.009 eV (0.5%), a wider cell (where the site was the same) by 0.02 eV (0.9%), and more held layers by 0.06 eV (3.3%), where the percentages are of those energies' mean size. This face is as it was cut. A real clean Ir(100) takes on a denser, nearly hexagonal top layer, which many adsorbates undo, and which wasn't calculated.", "method": "Plane-wave PAW DFT in our DFT code. rev-vdW-DF2 made the structures and vibrations, from starts that learned potentials proposed, and r²SCAN+rVV10, optB88-vdW and RPBE are single points on those structures. optB88-vdW is close kin to rev-vdW-DF2, so their agreement shows little, and RPBE has no dispersion, so it binds large fragments too weakly. A star marks what is adsorbed. Each fragment is alone in its cell on a clean face, where a film that grows is crowded and rough. Energies are electronic, with no zero-point energy unless they say so. The slab is Ir80, with its lowest 48 atoms held, in a cell of 1.19 nm² by 22.5 Å, with a dipole correction. Its k-mesh is 2×2 shifted for structures and 3×3 shifted for energies, which are extrapolated from a Gaussian smearing of 0.2 eV. Each energy had a search for lower electronic states. rev-vdW-DF2's also tested for a magnet, and the other methods have spin only where it found one. Wavenumbers are with the slab held still, so by the reduced mass the stretch of a bond to one of its atoms is too low, by up to about half where that atom is much the lighter. Reactants and products are each at their lowest found, and apart, from runs that aren't among those timed here. Free molecules and solids were relaxed in rev-vdW-DF2 too, in cells and meshes of their own, and each method has one cutoff for them and the slab. Atoms count as bonded within 1.22 times the sum of their covalent radii plus 0.1 Å, and hollows of different stacking aren't told apart.", "search": "The learned potential PET-MAD began 18 scans and 40 guesses with the bonds half made, and refined the lowest, which it also tried at 24 other places. Another learned potential climbed from 32 copies of the lowest tops. DFT tried 2 of the lowest paths, and a lower one may exist. Moves between sites and conformers are taken to be faster than the step. One calculator jumped between all these structures, which is the likely cause of any warning on its trajectory's energy.", "known_errors": ["Against 15 barriers of small molecules on Ru, Rh, Ir and NiAl, derived from measurements (three are those of functionals that match molecular beams, one of them RPBE), the mean absolute error was 0.41 eV (46% of the mean size) in rev-vdW-DF2, 0.50 (55%) in r²SCAN+rVV10, 0.35 (39%) in optB88-vdW and 0.16 (18%) in RPBE. On average rev-vdW-DF2 put the 7 from the gas 0.56 eV (77%) too low, the 5 splittings on the surface 0.29 eV (31%) too low and the 3 recombinations 0.28 eV (22%) too high. In rev-vdW-DF2, 29 differences between them of over 0.2 eV (0.87 on average) were 58% off, and 86% had the right sign. So rev-vdW-DF2 missed our pass mark (0.2 eV and 25%, with differences under 50% off and 85% right in sign). RPBE met it. Trends between faces are barely tested. No measured case had a halogen, a precursor or a large ligand, or was on Mo or a silicide.", "A random 162 steps were searched again on PET-MAD alone, about three times as hard and from another seed. In rev-vdW-DF2 its top was over 0.1 eV lower (about 14% of a typical barrier) in 24, and that much higher in 11. Only 10 of the lower ones were converged saddles that lead to the products, and those were at most 0.5 eV lower.", "As a test of the program alone, VASP made r²SCAN+rVV10 single points on the same structures for 1099 steps of smaller fragments without spin. Its barriers differed from our DFT code's by a mean 0.004 eV (0.6% of their mean size), and by at most 0.03."], "outcome": "The top is a saddle that was converged on DFT's forces, with a negative curvature along its mode. DFT relaxations from its two sides gave the structures before and after it. Those could stop at 0.05 eV/Å, so either may be a shelf and no true minimum.", "top_above_the_reactants_eV": {"rev-vdW-DF2": 1.15, "r²SCAN+rVV10": 1.2, "optB88-vdW": 1.18, "RPBE": 1.14, "range": "0.06 eV, 5% of their mean size (0.05 eV without RPBE)"}, "top_above_the_free_molecule_eV": {"rev-vdW-DF2": -2.11, "r²SCAN+rVV10": -2.42, "optB88-vdW": -1.98, "RPBE": -1.12, "range": "1.30 eV, 68% of their mean size (0.44 eV without RPBE)", "signs": "agree"}, "reaction_energy_eV": {"rev-vdW-DF2": 0.11, "r²SCAN+rVV10": 0.09, "optB88-vdW": 0.14, "RPBE": 0.12, "range": "0.05 eV, 43% of their mean size (0.05 eV without RPBE)", "signs": "agree"}, "rates": {"about": "By transition-state theory, at kT/h over the highest in free energy of the top and the two sides, with no tunnelling, diffusion or count of equivalent paths. Where two fragments meet, a constant is per site, and is to be multiplied by both coverages. The adsorbate's atoms vibrate harmonically on a rigid slab, with imaginary modes and those under 50 cm⁻¹ raised to that, which understates the entropy of what is loosely bound.", "°C": [200, 300, 400], "forward": {"rev-vdW-DF2_zero_point_change_to_the_top_eV": -0.19, "rev-vdW-DF2_prefactor_over_the_top_at_300_°C_per_s": "1.4e+13", "log10_rate_constant_per_s": {"rev-vdW-DF2": [2.8, 4.7, 6.0], "r²SCAN+rVV10": [2.3, 4.3, 5.6], "optB88-vdW": [2.5, 4.4, 5.8], "RPBE": [2.9, 4.8, 6.1], "range": [0.6, 0.5, 0.5], "range_without_RPBE": [0.5, 0.4, 0.4]}}, "backward": {"rev-vdW-DF2_zero_point_change_to_the_top_eV": -0.02, "rev-vdW-DF2_prefactor_over_the_top_at_300_°C_per_s": "1.0e+13", "log10_rate_constant_per_s": {"rev-vdW-DF2": [2.1, 4.1, 5.4], "r²SCAN+rVV10": [1.4, 3.4, 4.9], "optB88-vdW": [2.0, 4.0, 5.4], "RPBE": [2.2, 4.2, 5.5], "range": [0.8, 0.8, 0.6], "range_without_RPBE": [0.7, 0.7, 0.5]}}, "from_the_gas": {"about": "Of an ideal gas that is trapped at every collision, and then either leaves or takes this step, on 15 sites a nm².", "collisions_per_site_and_s_at_10_Pa": [15000.0, 13000.0, 12000.0], "log10_chance_per_collision": {"rev-vdW-DF2": [0.0, 0.0, 0.0], "r²SCAN+rVV10": [0.0, 0.0, 0.0], "optB88-vdW": [0.0, 0.0, 0.0], "RPBE": [0.0, 0.0, 0.0], "range": [0.0, 0.0, 0.0], "range_without_RPBE": [0.0, 0.0, 0.0]}}}, "in_rev-vdW-DF2": {"apart": {"NHNH*": "N to 2 Ir (×2)", "H*": "H to 2 Ir", "NHN*": "N to 2 Ir (×2)"}, "along_the_path": {"before": {"eV_against_the_top_on_the_structures_mesh": -1.15, "parting_N3–H4_Å": 1.03, "bonded": "N to 2 Ir (×2)"}, "top": {"eV_against_the_top_on_the_structures_mesh": 0.0, "parting_N3–H4_Å": 1.45, "bonded": "N to 2 Ir (×2); H to 1 Ir"}, "after": {"eV_against_the_top_on_the_structures_mesh": -0.93, "parting_N3–H4_Å": 2.96, "bonded": "N to 2 Ir (×2); H to 2 Ir"}}, "at_the_top": {"bonds_to_the_slab_Å": {"N1–Ir(s)": [2.08, 2.09], "N3–Ir(s)": [2.01, 2.17], "H4–Ir(s)": [1.68]}, "own_bonds_Å": {"N1–H2": 1.03, "N1–N3": 1.42}, "bader_charge_e": -0.56, "bader_charges_e": {"N1": -0.64, "H2": 0.41, "N3": -0.48, "H4": 0.15}, "work_function_eV": {"clean": 5.81, "with_it": 5.39}, "d_band_centre_of_the_bonded_atoms_when_clean_eV": -2.02, "largest_move_of_a_slab_atom_Å": 0.14, "wavenumbers_cm-1": "1149i 309 346 426 488 530 635 749 826 1227 1802 3330", "structure_Å": "N1 0.00 0.00 1.44; H2 -0.01 -0.38 2.40; N3 0.09 1.42 1.48; H4 -1.17 2.08 1.77; Ir(s) 1.41 -0.68 0.07; Ir(s) -1.41 -0.67 0.07; Ir(s) 1.40 2.07 0.10; Ir(s) -1.45 2.10 0.11"}}, "notes": ["No barrier was sought between the gas and its adsorbed state."], "run_times": ["a search for a fragment's poses with the learned potential PET-MAD (84 atoms): 155 s on 16 vCPUs (Intel Xeon).", "a search for a step's saddles with the learned potential PET-MAD (84 atoms): 661 s on 16 vCPUs (Intel Xeon).", "rev-vdW-DF2 search for a saddle and its ends in our DFT code, with the learned potential PET-MAD choosing the steps (84 atoms): 966 s on 16 vCPUs (AMD EPYC).", "rev-vdW-DF2 relaxation of a slab in our DFT code (80 atoms): 58 s on 16 vCPUs (Intel Xeon).", "rev-vdW-DF2 single point on a slab in our DFT code, with a search for lower electronic states, 3 runs (80 to 84 atoms): 42 to 482 s each on 16 vCPUs (AMD EPYC, Intel Xeon).", "r²SCAN+rVV10 single point on a slab in our DFT code, with a search for lower electronic states, 2 runs (80 to 84 atoms): 184 to 273 s each on 16 vCPUs (AMD EPYC).", "optB88-vdW single point on a slab in our DFT code, with a search for lower electronic states, 2 runs (80 to 84 atoms): 75 to 99 s each on 16 vCPUs (AMD EPYC, Intel Xeon).", "RPBE single point on a slab in our DFT code, with a search for lower electronic states, 2 runs (80 to 84 atoms): 84 to 119 s each on 16 vCPUs (Intel Xeon).", "searches for saddles and their ends with a learned potential, and not DFT (84 atoms): 20 s on one shared H100.", "rev-vdW-DF2 force constants of an adsorbate by finite differences in our DFT code (84 atoms): 1,252 s on 16 vCPUs (Intel Xeon)."]}